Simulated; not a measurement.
{"material": "amorphous HfTiO₄ on InAlAs₂", "family": "amorphous insulators on silicon, germanium and other cubic channels", "design": {"channel": "InAlAs2", "host": "Ti", "guest": "Hf", "share": 0.5, "nitrogen": 0}, "what": "one cell of amorphous HfTiO₄", "formula": "Hf17Ti17O68", "method": "Quenched from the melt with the learned potential PET-MAD, which also gave the vibrations, and relaxed with its cell in r²SCAN (our DFT code). The gap with vibrations is from one snapshot, so its difference from the gap at rest is noisy. A gap is at Γ. It passes over one filled level for every 20 anions, and up to as many empty ones that are spread over fewer than ten atoms. The optical permittivity is from r²SCAN in VASP.", "check_against_measurements": {"summary": "This method failed its check, against internal photoemission from one group on 12 channels and photoemission from seven groups on silicon. Between channels, a change in the insulator's conduction edge over the channel's valence edge was 0.68 eV off (root mean square), where 0.5 was allowed and predicting no change gives 0.70. A change of insulator was 0.69 eV off for electrons, against 0.64, and 0.87 for holes, against 0.92. Without silica, both were about twice as far off as predicting no change. Against internal photoemission, the conduction edges of insulators other than silica lay 0.5 eV too low on silicon, on average, and 0.5 eV too high on germanium. Barriers for holes were 0.7 eV too high on average, and Al₂O₃'s and HfO₂'s on silicon 0.9 to 2.3 eV too high. Nine of the alloy channels weren't compared, SiGe among them. The channel's gap, which the barrier for electrons subtracts, is unchecked, as are the density, the permittivity and the bonds.", "properties": {}}, "caveats": ["By our own rule, a cell is partly crystallised if its cations' strongest Bragg peak is over half a perfect crystal's. Glassy ones have 0.15 to 0.4 of it, and some lie between.", "The hybrid's gaps of these glasses can miss those of real films by about 2 eV either way. Silica's is 9.9 eV against a measured 8.9 (Afanas'ev and Stesmans, 2000)."], "quench_ps": 13.8, "partly_crystallised": false, "density_g_cm3": 6.191, "optical_permittivity_zz": 4.449, "gap_ev": {"r2scan": 3.359, "hse06": 4.58, "dielectric_dependent_pbe0": 5.103, "dielectric_dependent_pbe0_with_vibrations": 5.148}, "cations": {"Hf": {"anions_around": 6.176, "median_bond_angstrom": 2.107}, "Ti": {"anions_around": 5.412, "median_bond_angstrom": 1.926}}, "largest_force_left_ev_angstrom": 0.03, "structure_from_learned_potential": {"lattice_angstrom": [[11.009, 0.0, 0.0], [0.0, 11.009, 0.0], [0.0, 0.0, 11.009]], "sites_fractional": [["Hf", 0.5815, 0.2883, 0.0076], ["O", 0.2344, 0.3709, 0.4934], ["Ti", 0.8413, 0.3902, 0.5149], ["O", 0.7263, 0.3976, 0.7716], ["Ti", 0.5938, 0.0784, 0.7677], ["O", 0.6673, 0.4134, 0.5232], ["O", 0.5887, 0.539, 0.2535], ["Ti", 0.9757, 0.1788, 0.3929], ["O", 0.9929, 0.793, 0.4991], ["O", 0.6631, 0.7379, 0.5553], ["O", 0.0051, 0.3404, 0.4452], ["Hf", 0.5829, 0.3363, 0.6754], ["O", 0.2599, 0.381, 0.257], ["O", 0.4188, 0.3954, 0.7012], ["O", 0.7873, 0.7911, 0.3686], ["Ti", 0.6284, 0.8507, 0.4365], ["Ti", 0.8457, 0.0801, 0.9003], ["Ti", 0.9522, 0.5156, 0.304], ["Hf", 0.9364, 0.7847, 0.8439], ["Hf", 0.4654, 0.6252, 0.9031], ["O", 0.0852, 0.7345, 0.7608], ["O", 0.1541, 0.8029, 0.3022], ["O", 0.2233, 0.9245, 0.4811], ["O", 0.6106, 0.1665, 0.6171], ["O", 0.8137, 0.2238, 0.4816], ["O", 0.6201, 0.617, 0.7921], ["O", 0.1513, 0.5146, 0.6734], ["O", 0.8864, 0.5996, 0.8739], ["O", 0.9991, 0.7541, 0.0282], ["Hf", 0.8683, 0.828, 0.1818], ["O", 0.1004, 0.5553, 0.3628], ["Ti", 0.1486, 0.1977, 0.8858], ["Ti", 0.6731, 0.7792, 0.7371], ["Hf", 0.1907, 0.7675, 0.1092], ["O", 0.0942, 0.4306, 0.9421], ["O", 0.129, 0.1407, 0.3579], ["O", 0.9235, 0.1794, 0.2311], ["Hf", 0.2226, 0.4015, 0.072], ["Hf", 0.8308, 0.3146, 0.1424], ["O", 0.9792, 0.9459, 0.2688], ["Hf", 0.6144, 0.3897, 0.3403], ["O", 0.3486, 0.7676, 0.1936], ["O", 0.9294, 0.9625, 0.8191], ["Hf", 0.9829, 0.5537, 0.0289], ["O", 0.2164, 0.0543, 0.8673], ["O", 0.8367, 0.7483, 0.6855], ["O", 0.9918, 0.1644, 0.9589], ["O", 0.1846, 0.9597, 0.0966], ["Ti", 0.7351, 0.5133, 0.8788], ["Ti", 0.8438, 0.7173, 0.5118], ["O", 0.3382, 0.6156, 0.7649], ["O", 0.9077, 0.639, 0.2042], ["O", 0.8109, 0.4039, 0.3168], ["O", 0.2839, 0.8549, 0.6989], ["O", 0.6735, 0.9427, 0.6829], ["Ti", 0.249, 0.496, 0.3798], ["O", 0.3505, 0.086, 0.2646], ["O", 0.4651, 0.3103, 0.3891], ["O", 0.4386, 0.0221, 0.742], ["Ti", 0.0917, 0.3783, 0.605], ["Hf", 0.3372, 0.9127, 0.8683], ["O", 0.3353, 0.1317, 0.5389], ["O", 0.5077, 0.8116, 0.8434], ["O", 0.5806, 0.4658, 0.9606], ["O", 0.5289, 0.7866, 0.3176], ["O", 0.6999, 0.8618, 0.1493], ["O", 0.454, 0.8882, 0.4983], ["O", 0.3738, 0.5993, 0.3346], ["Ti", 0.3319, 0.0937, 0.1075], ["O", 0.9969, 0.4156, 0.1706], ["Hf", 0.3234, 0.7865, 0.3839], ["Hf", 0.3077, 0.2211, 0.3869], ["O", 0.1587, 0.5838, 0.1089], ["Hf", 0.6024, 0.8775, 0.0023], ["O", 0.7419, 0.8008, 0.893], ["Hf", 0.0371, 0.0674, 0.1247], ["O", 0.6876, 0.9989, 0.4421], ["O", 0.2574, 0.6739, 0.5138], ["O", 0.2921, 0.7612, 0.9554], ["Ti", 0.0686, 0.9084, 0.4148], ["O", 0.8144, 0.4609, 0.031], ["O", 0.6662, 0.0269, 0.9171], ["Ti", 0.4923, 0.6653, 0.2172], ["O", 0.6505, 0.2977, 0.1871], ["O", 0.7579, 0.2206, 0.0024], ["O", 0.2814, 0.2939, 0.9142], ["O", 0.4359, 0.9775, 0.0191], ["O", 0.1807, 0.1978, 0.0852], ["O", 0.4306, 0.2254, 0.0805], ["O", 0.9286, 0.3949, 0.6488], ["Hf", 0.7836, 0.0726, 0.578], ["O", 0.5546, 0.2312, 0.8349], ["O", 0.3434, 0.499, 0.9692], ["Hf", 0.2742, 0.4349, 0.7949], ["O", 0.5342, 0.7012, 0.0553], ["O", 0.8761, 0.5615, 0.4677], ["O", 0.9551, 0.0399, 0.4973], ["Ti", 0.3529, 0.9792, 0.59], ["O", 0.1472, 0.2812, 0.7275], ["O", 0.8955, 0.9745, 0.0567], ["Ti", 0.2191, 0.6937, 0.6754], ["O", 0.7936, 0.14, 0.7538]]}, "structure_after_r2scan": {"lattice_angstrom": [[10.885, 0.058, 0.426], [0.058, 11.146, -0.044], [0.426, -0.044, 10.929]], "sites_fractional": [["Hf", 0.5874, 0.288, 0.0145], ["O", 0.2399, 0.3882, 0.4802], ["Ti", 0.841, 0.4025, 0.5177], ["O", 0.7317, 0.3887, 0.7745], ["Ti", 0.5896, 0.0718, 0.7735], ["O", 0.6639, 0.4118, 0.527], ["O", 0.6099, 0.5637, 0.2672], ["Ti", 0.982, 0.1935, 0.3885], ["O", 0.9895, 0.7898, 0.497], ["O", 0.6523, 0.7289, 0.5658], ["O", 0.0054, 0.3637, 0.4333], ["Hf", 0.584, 0.3306, 0.6857], ["O", 0.2646, 0.3903, 0.2391], ["O", 0.4134, 0.3753, 0.7074], ["O", 0.7854, 0.8027, 0.3765], ["Ti", 0.6107, 0.8744, 0.4784], ["Ti", 0.8346, 0.0688, 0.9035], ["Ti", 0.9655, 0.5125, 0.3017], ["Hf", 0.9266, 0.7778, 0.8354], ["Hf", 0.4539, 0.6045, 0.9145], ["O", 0.0929, 0.7334, 0.7667], ["O", 0.1768, 0.8148, 0.3133], ["O", 0.2072, 0.934, 0.5049], ["O", 0.6107, 0.1653, 0.6216], ["O", 0.8323, 0.2329, 0.5014], ["O", 0.6196, 0.6061, 0.798], ["O", 0.1588, 0.5181, 0.6722], ["O", 0.8878, 0.5922, 0.8668], ["O", 0.9508, 0.7538, 0.023], ["Hf", 0.8531, 0.8202, 0.1842], ["O", 0.1073, 0.5659, 0.3598], ["Ti", 0.1337, 0.1738, 0.8297], ["Ti", 0.6574, 0.7666, 0.7382], ["Hf", 0.2209, 0.7731, 0.1294], ["O", 0.105, 0.4461, 0.9357], ["O", 0.1401, 0.1704, 0.3845], ["O", 0.9415, 0.1762, 0.2257], ["Hf", 0.2059, 0.3642, 0.0707], ["Hf", 0.841, 0.3113, 0.138], ["O", 0.9945, 0.9243, 0.2494], ["Hf", 0.6227, 0.4091, 0.3416], ["O", 0.3853, 0.8141, 0.2014], ["O", 0.9363, 0.9543, 0.8321], ["Hf", 0.9843, 0.5652, 0.0271], ["O", 0.2061, 0.0333, 0.7843], ["O", 0.8316, 0.7474, 0.6813], ["O", 0.0034, 0.1497, 0.9483], ["O", 0.1835, 0.9365, 0.0437], ["Ti", 0.7407, 0.5066, 0.88], ["Ti", 0.8317, 0.7185, 0.5074], ["O", 0.3398, 0.5987, 0.7729], ["O", 0.9039, 0.6318, 0.2116], ["O", 0.8186, 0.3949, 0.3126], ["O", 0.3078, 0.8335, 0.7101], ["O", 0.6619, 0.9363, 0.6592], ["Ti", 0.2615, 0.5069, 0.3565], ["O", 0.3635, 0.0915, 0.276], ["O", 0.465, 0.3343, 0.3806], ["O", 0.4348, 0.022, 0.7578], ["Ti", 0.0921, 0.3986, 0.5902], ["Hf", 0.3264, 0.9059, 0.8784], ["O", 0.3323, 0.1448, 0.5558], ["O", 0.509, 0.8116, 0.8434], ["O", 0.5829, 0.4582, 0.9711], ["O", 0.531, 0.7845, 0.3652], ["O", 0.6729, 0.8224, 0.1571], ["O", 0.4417, 0.9194, 0.5188], ["O", 0.3727, 0.6188, 0.296], ["Ti", 0.3407, 0.1004, 0.1186], ["O", 0.016, 0.4109, 0.1583], ["Hf", 0.3378, 0.808, 0.3992], ["Hf", 0.3194, 0.2288, 0.4004], ["O", 0.1436, 0.6178, 0.1066], ["Hf", 0.5911, 0.8655, 0.0034], ["O", 0.7322, 0.7981, 0.8899], ["Hf", 0.0315, 0.0458, 0.1089], ["O", 0.6847, 0.0098, 0.431], ["O", 0.2797, 0.6787, 0.5134], ["O", 0.3188, 0.745, 0.9659], ["Ti", 0.0638, 0.9061, 0.4183], ["O", 0.823, 0.4556, 0.0321], ["O", 0.6603, 0.0193, 0.9209], ["Ti", 0.5248, 0.6936, 0.2221], ["O", 0.6541, 0.3079, 0.1874], ["O", 0.7669, 0.2153, 0.0019], ["O", 0.2457, 0.2605, 0.9009], ["O", 0.4296, 0.9833, 0.0145], ["O", 0.1825, 0.173, 0.1151], ["O", 0.4204, 0.2372, 0.0796], ["O", 0.9292, 0.4322, 0.6426], ["Hf", 0.7788, 0.0732, 0.567], ["O", 0.559, 0.2254, 0.8444], ["O", 0.3382, 0.4654, 0.9686], ["Hf", 0.2587, 0.4288, 0.7989], ["O", 0.5352, 0.6866, 0.0499], ["O", 0.8644, 0.5655, 0.4535], ["O", 0.9513, 0.0402, 0.4732], ["Ti", 0.3185, 0.9976, 0.6184], ["O", 0.1289, 0.2846, 0.7027], ["O", 0.8665, 0.9797, 0.0704], ["Ti", 0.2344, 0.6877, 0.6803], ["O", 0.7938, 0.1157, 0.7499]]}, "run_times": ["r²SCAN and HSE06 on the channel's crystal in our DFT code (8 atoms): 322 s on 16 vCPUs (Intel Xeon).", "melt, quench and vibrations of the glass with PET-MAD, 6 runs (102 atoms): 2,140 to 2,190 s each on 4 vCPUs (AMD EPYC).", "r²SCAN relaxation of the glass in our DFT code, 6 runs (102 atoms): 198 to 529 s each on 16 vCPUs (AMD EPYC, Intel Xeon).", "levels of the glass in our DFT code, once with HSE06 and twice with dielectric-dependent PBE0, 6 runs (102 atoms): 435 to 1,007 s each on 16 vCPUs (AMD EPYC, Intel Xeon).", "melt and quench of the insulator on the channel with PET-MAD, 10 runs (238 atoms): 1,167 to 1,710 s each on 16 vCPUs (AMD EPYC).", "r²SCAN relaxation of the stack in our DFT code, 10 runs (238 atoms): 309 to 554 s each on 16 vCPUs (AMD EPYC, Intel Xeon)."]}